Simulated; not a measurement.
{"material": "amorphous Co₆₂B₁₇Fe₁₄Ni₇", "nominal_atomic_percent": {"B": 17.0, "Co": 62.0, "Fe": 14.0, "Ni": 7.0}, "how_its_cells_were_made": "The learned potential PET-OMat-S 1.0 cooled 4 melts of about 100 atoms (starting temperature 2700 K) at 73 to 75 K/ps, with its pressure corrected to DFT's, to 45% of their starting temperature, and then to 300 K in a few ps. VASP, in r²SCAN at one k-point, with collinear spin from a ferromagnetic start, then relaxed each glass's atoms and volume at 0 K. So fast a quench leaves more disorder than a real glass has, and the composition may really crystallise or unmix.", "cell": "Number 4 of 4. One cell's values scatter about the glass's.", "atoms_in_the_cell": {"B": 17, "Co": 63, "Fe": 14, "Ni": 7}, "structure": {"method": "A learned potential's quench, relaxed in r²SCAN by VASP.", "cubic_cell_side_angstrom": 10.069, "positions_angstrom": {"B": [[0.61, 0.76, 7.49], [9.25, 5.15, 6.39], [8.38, 6.44, 1.55], [8.66, 2.99, 1.56], [8.71, 2.12, 5.33], [4.72, 3.96, 8.73], [1.4, 2.79, 4.24], [6.48, 7.92, 2.13], [3.36, 0.17, 8.37], [6.62, 3.51, 4.86], [2.05, 5.93, 1.63], [7.22, 3.79, 2.16], [9.98, 8.4, 9.29], [1.63, 9.63, 4.86], [9.17, 9.39, 2.65], [5.86, 8.15, 8.36], [1.2, 5.58, 8.86]], "Co": [[1.31, 4.85, 3.17], [5.4, 1.16, 3.72], [2.37, 0.29, 6.61], [1.92, 7.8, 6.0], [3.27, 5.38, 9.99], [0.67, 4.9, 0.66], [4.1, 2.5, 0.01], [5.32, 3.2, 2.49], [1.88, 1.39, 8.92], [0.49, 0.73, 3.26], [6.1, 8.78, 0.26], [2.58, 3.53, 1.43], [5.92, 4.73, 6.61], [9.83, 3.74, 4.92], [2.41, 9.55, 2.84], [5.47, 4.57, 0.57], [8.15, 4.65, 0.55], [2.36, 7.1, 3.74], [9.76, 0.27, 9.22], [2.72, 6.61, 7.87], [3.33, 3.35, 3.74], [8.39, 2.5, 9.0], [6.3, 9.17, 4.66], [7.78, 2.25, 3.37], [8.34, 7.76, 5.69], [6.81, 4.28, 8.74], [4.71, 2.86, 5.61], [5.13, 6.11, 8.38], [3.85, 2.18, 7.76], [2.63, 5.11, 5.02], [0.33, 2.9, 2.47], [5.39, 7.19, 3.84], [2.05, 3.71, 8.73], [0.21, 2.77, 0.02], [4.99, 6.87, 1.17], [1.5, 7.19, 9.97], [8.04, 8.37, 8.37], [7.8, 6.09, 7.53], [1.18, 5.05, 6.8], [4.09, 6.61, 5.82], [3.54, 1.45, 2.24], [3.81, 5.4, 2.5], [7.15, 9.87, 2.49], [7.62, 5.49, 4.97], [4.76, 0.57, 6.13], [2.91, 7.72, 1.6], [3.94, 7.94, 9.47], [0.23, 6.9, 2.17], [6.85, 2.53, 0.61], [6.93, 6.6, 9.92], [0.48, 1.31, 5.46], [8.88, 4.88, 2.9], [8.12, 7.58, 3.26], [8.58, 1.04, 7.14], [1.5, 1.26, 1.12], [0.3, 8.47, 4.03], [6.81, 1.6, 5.54], [3.66, 4.55, 7.11], [6.2, 2.18, 7.77], [6.76, 9.67, 6.96], [7.41, 0.46, 9.46], [7.99, 3.55, 6.64], [5.21, 0.21, 8.69]], "Fe": [[0.06, 6.26, 4.74], [6.58, 5.69, 2.48], [0.22, 2.78, 7.39], [10.0, 9.14, 6.53], [2.92, 1.21, 4.5], [9.28, 6.6, 9.79], [8.5, 0.01, 4.61], [0.09, 6.98, 7.55], [9.44, 4.63, 8.51], [0.72, 9.11, 1.2], [5.5, 0.86, 1.1], [8.43, 8.58, 0.82], [3.8, 8.9, 4.78], [1.72, 8.93, 8.4]], "Ni": [[4.76, 9.1, 2.45], [3.3, 9.96, 0.38], [8.99, 1.02, 1.36], [4.08, 8.6, 7.22], [5.21, 4.85, 4.35], [6.14, 7.39, 6.45], [2.23, 2.92, 6.11]]}}, "density": {"method": "The volume that VASP's r²SCAN gave after the learned potential's quench.", "known_error": "Against 31 measured amorphous metals it was 3% high on average, and its root-mean-square error in a change was 9%.", "g_per_cm3": 8.28}}